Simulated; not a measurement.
{"formula": "KBaFeO3", "space_group": "Cmce", "property": "electric field gradients and quadrupole couplings", "method": {"name": "r²SCAN+U (U = 2.5 eV on Fe)", "program": "dft", "known_error": "In our tests on 74 crystals, none a known magnet or with a U, 83 quadrupole couplings lay typically 10% from the measured ones, but small ones can be far off, and in four salts with nearly degenerate d orbitals Fe's Mössbauer splittings were mostly 1.6 to 3 times too large."}, "notes": ["The gradients are for atoms at rest. Vzz is the tensor's principal value of largest size. A coupling is the size of eQVzz/h, for the isotope's tabulated quadrupole moment Q (Stone, IAEA, INDC(NDS)-0833, 2021). A site's number counts its element's sites in the structure's order.", "The gradients are those of the magnetic state, whose order, uneven filling of the orbitals or slight distortion can give a site a gradient or an asymmetry that the structure's symmetry forbids. Where it makes a site's atoms differ, the largest is given. An NQR line leaves out the hyperfine field of that order, which would split it.", "The remaining notes are on the crystal's structure and ground state.", "In our tests on oxides, the gap in r²SCAN with a U missed measured ones by 0.5 eV on average, and was about as often too wide as too narrow.", "r²SCAN+U can choose the wrong magnetic order, or give one to a crystal that really has none."], "caution": "Some of these results are doubtful; see the notes after them.", "structure": {"cell": {"a": 5.813, "b": 11.56, "c": 12.803}, "sites": [["K", "8f", 0, 0.0479, 0.1416], ["Ba", "8f", 0, 0.1434, 0.5808], ["Fe", "8f", 0, 0.2304, 0.3365], ["O", "8e", 0.25, 0.2685, 0.25], ["O", "8f", 0, 0.0753, 0.3764], ["O", "8f", 0, 0.1703, 0.9511]], "relaxed_in": "r²SCAN+U (U = 2.5 eV on Fe)", "starting_structure": "a measured one from the Crystallography Open Database"}, "values": {"sites": {"K": {"Vzz_1e21_V_per_m2": 1.15, "asymmetry": 0.33, "Vzz_axis": "at 42° to its shortest bond (to O)", "isotope": "39K", "quadrupole_coupling_size_MHz": 1.67, "highest_NQR_line_MHz": 0.852}, "Ba": {"Vzz_1e21_V_per_m2": 7.35, "asymmetry": 0.81, "isotope": "137Ba", "quadrupole_coupling_size_MHz": 42.0, "highest_NQR_line_MHz": 23.2}, "Fe": {"Vzz_1e21_V_per_m2": 4.58, "asymmetry": 0.54}, "O1": {"Vzz_1e21_V_per_m2": 3.93, "asymmetry": 0.25, "isotope": "17O", "quadrupole_coupling_size_MHz": 2.43, "highest_NQR_line_MHz": 0.721}, "O2": {"Vzz_1e21_V_per_m2": 1.44, "asymmetry": 0.78, "isotope": "17O", "quadrupole_coupling_size_MHz": 0.891, "highest_NQR_line_MHz": 0.244}, "O3": {"Vzz_1e21_V_per_m2": 2.28, "asymmetry": 0.87, "isotope": "17O", "quadrupole_coupling_size_MHz": 1.41, "highest_NQR_line_MHz": 0.381}}}, "ground_state": {"method": "r²SCAN+U", "program": "dft", "energy_above_hull_meV_per_atom": 0, "magnetic_order": "antiferromagnetic"}, "notes_on_the_results": {"notes": ["Where the asymmetry is near 1, Vzz's sign and axis say little."]}, "run_times": {"this_property": ["r²SCAN+U single point with electric field gradients (48 atoms, 60 k-points, spin-polarised): 1.9 min on 16 vCPUs (AMD EPYC)."]}}